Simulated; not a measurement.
{"title": "HCl breaking the Ge–Ge back bond of (*Ge)(*GeH)₂GeF, on Ge(110), with one H on each top Ge atom", "sort": "cleavage of a back bond", "process": "chemical etching, by neutral molecules or atoms in a vacuum, with no ions, light or solvent", "equation": "(*Ge)(*GeH)₂GeF + HCl(g) → (*GeH)₂GeClF + *GeH", "notation": "A star marks an atom that is bound to the rest of the solid, a dot a dangling bond, and (g) one molecule or atom in the gas.", "surface": "Ge(110), with one H on each top Ge atom. On the reacting Ge atom, F took the place of H.", "molecules": ["HCl, hydrogen chloride"], "series": [{"series": "A molecule breaks one of a surface atom's bonds (the proton's relay: none; the surface: Ge(110), with one H on each top Ge atom; the site: 1; the bond: to *Ge (a back bond); the atom's end groups: F; the atom's bonds to the solid: 3)", "what_changes": "the etchant", "here": "HCl"}, {"series": "A molecule breaks one of a surface atom's bonds (the etchant: HCl; the proton's relay: none; the surface: Ge(110), with one H on each top Ge atom; the site: 1; the atom's end groups: F; the atom's bonds to the solid: 3; the kind of bond: one to the solid)", "what_changes": "the bond", "here": "to *Ge (a back bond)"}, {"series": "A molecule breaks one of a surface atom's bonds (the etchant: HCl; the proton's relay: none; the surface: Ge(110), with one H on each top Ge atom; the site: 1; the bond: to *Ge (a back bond); the atom's bonds to the solid: 3)", "what_changes": "the atom's end groups", "here": "F"}, {"series": "A molecule breaks one of a surface atom's bonds (the etchant: HCl; the proton's relay: none; the atom's end groups: F; the atom's bonds to the solid: 3; the kind of bond: one to the solid)", "what_changes": "the surface and its site, and where an atom has unlike bonds the one that breaks", "here": "Ge(110), with one H on each top Ge atom; site 1; (*Ge)(*GeH)₂GeF; bond to *Ge (a back bond)"}, {"series": "A molecule breaks one of a surface atom's bonds (the etchant: HCl; the proton's relay: none; the surface: Ge(110), with one H on each top Ge atom; the site: 1; the atom's end groups at first: F; the kind of bond: one to the solid; the earlier steps' gas: HF)", "what_changes": "the number of earlier steps on that atom, and where an atom has unlike bonds the one that breaks", "here": "0, (*Ge)(*GeH)₂GeF, bond to *Ge (a back bond)"}], "method": {"slab": "The slab was cut from the bulk crystal, with 5 atomic layers and an H-capped back. The lowest layer and its H are held. For this record DFT relaxed all but the 24 held atoms of the slab's 84 (Ge₆₀H₂₃F), in a periodic cell of 12.00 by 11.31 Å at 90° (1.36 nm²) that is 27.5 Å high. The cell's sides and the held atoms' places were set beforehand, with our DFT code, another plane-wave PAW code.", "dft": "Plane-wave PAW DFT in VASP 6.6.1, with a cutoff of 500 eV, a 2×2 mesh of k-points shifted from Γ by 0.5 and 0.5 of a step, Gaussian smearing of 0.01 eV and a dipole correction. Each gas is one molecule in a box, at the same cutoff. The PAW datasets are VASP's Cl_h, F_GW_new, Ge_GW, Ge_d and H_GW, whose projectors are applied in real space on slabs. Of an element's two, the one with the d shell as valence is for its atoms in the bonds that the search named, those that leave, those bound to N, O or F before the step, and a gas's. Structures were converged on r²SCAN+rVV10's own forces, to 0.045 eV/Å unless a doubt says otherwise, by our optimiser, in which a learned potential only chooses the next point. Each energy is then a single point from a fresh start, with its total moment held at a whole number. Where a closed shell on a slab had orbitals that polarise easily, or a narrow gap, a start with opposed moments was tried too, and a triplet if that won, if the gap was narrow or, in r²SCAN+rVV10, if one atom had filled and empty levels close together. A molecule with a small gap was tried at other total moments. Other methods began from r²SCAN+rVV10's moments, and on a slab kept an open shell's total. The lowest state is given, and that search can miss a lower one. The values in HSE06-D3(BJ), rev-vdW-DF2 and RPBE are such single points on r²SCAN+rVV10's structures, and not those methods' own minima or saddles. RPBE has no dispersion term, so can put a state that dispersion binds, as it does a large adsorbed molecule, far too high. Short launches in RPBE start each run, seed its spins, and print the charges of r²SCAN+rVV10's orbitals, which they then hold still. Their energies and forces, of which VASP can warn, aren't used. HSE06's exact exchange is on VASP's coarser grid (PRECFOCK = Fast), which by an estimate puts about 1% of such cases off by 0.02 to 0.05 eV, or over 10% of a small value.", "search": "Paths were searched with the potential PET-MAD (PET-MAD-S 1.6, learned from r²SCAN without spin), with D3(BJ) added. From 1 choice of reacting atoms it relaxed 98 poses with the bonds half made, tried to climb from 4 of them to saddles, and drove the bonds from 10 other starts, and found 3 paths, repeats included. 2 of the lowest paths were then tried in DFT. The record gives one that runs downhill from the gas if there is one, and otherwise the lowest, preferring those without side reactions. Each saddle has a negative curvature in DFT, and was followed down on both sides. A lower path, or another reaction altogether, may exist. Any barrier between the gas and the path's start wasn't searched for in DFT. Beside those counts, a second search from 22 new starts, with another learned potential, offered DFT one further path. The lowest product was also sought by a second search, from new starts.", "clusters": "A value “on a cluster” is the slab's in HSE06-D3(BJ), plus the named method's less HSE06-D3(BJ)'s on H16ClFGe7, which is cut from each structure around the reacting atoms, with H on its 13 cut bonds. A gas is its own cluster. Those runs are PySCF's, all-electron and scalar-relativistic (X2C), with density fitting and no counterpoise correction. The functionals are in x2c-TZVPPall with added diffuse functions, and the VV10 and rVV10 terms are evaluated on densities that were converged without them. Whatever the cluster leaves out, such as most of a molecule's binding by dispersion, stays the hybrid's. As a test of the cut, the change from r²SCAN+rVV10 to HSE06-D3(BJ) in the barrier differs by 0.04 eV between cluster and slab, or 2% of that value. In six steps of deposition, ωB97M-V's values on a cluster lay a mean 0.07 eV (6%) from its values on the whole slab in our DFT code, mostly binding more, and 0.19 eV (25%) for one adsorption.", "zero_point_terms": "They are harmonic, from the vibrations of 12 atoms at and around the reacting bonds, with all the others held. DFT's are from central differences of 0.03 Å, which soften the turning of an X–H, so that a free H₂'s or HF's reads up to about 200i cm⁻¹. "}, "known_errors": ["Where 17 saddles from the same search were set against experiments, mostly for small molecules on silicon and metals, r²SCAN+rVV10's energy from the gas was off by 0.38 eV on average (70% of their mean size), and too low in 16. Against seven measured activation energies of eliminations from silanes, halodisilanes and germanes in the gas, r²SCAN+rVV10 with zero-point terms was off by 0.18 eV on average (8%), and missed our mark on the changes between like reactions (0.28 eV off, or about 100% of their mean size). On those molecules ωB97M-V (7%) and CCSD(T) (5%) met our marks. The highest step of one atom's removal didn't predict the measured activation energies of eight whole etches of Si and SiO₂, and missed our mark. Three of those, all by halogens or their atoms, had a stage for which no path to a stable product was found, and the other five were off by 0.8 eV on average (about 80%). These checks, and any counts of repeated searches, are from calculations in our DFT code, another code. The quickest 26 of 28 steps that were searched afresh in both codes had the same sort of outcome, though in one a search found only a part of the path. Their r²SCAN+rVV10 barriers and other energies differed by a mean 0.018 eV (under 2%), and by at most 0.05 eV but for two reaction energies (0.13 and 0.28 eV), whose searches probably found different products. The other 2 weren't compared.", "In a random 44 steps with a whole barrier, a harder search from another seed moved that by a mean 0.04 eV (3%), and lowered no highest saddle by over 0.05 eV, but in two it found only a barrier 0.3 or 0.5 eV (5 or 48%) higher. Of eight with a partial or stray path, it lowered one by 1.05 eV (75% of those barriers' mean). Of 11 with no barrier, it gave a saddle in one. ", "Energies are electronic ones, extrapolated to no smearing, with no zero-point, thermal or entropy terms and no spin–orbit coupling. They hold for this slab and coverage, and the slab's size wasn't varied for this case."], "reacting_bonds": {"mechanism_searched": "The reacting Ge atom gains Cl, and the Ge atom from which it parts gains H.", "site_and_mechanism": "directly", "bonds_to_form": ["Ge49–Cl85", "Ge45–H86"], "bonds_to_break": ["Cl85–H86", "Ge49–Ge45"]}, "outcome": "One saddle was found on the path.", "values": [{"quantity": "barrier", "definition": "The energy of the saddle less that of the path's start.", "eV": {"r²SCAN+rVV10": 1.84, "HSE06-D3(BJ)": 1.89, "rev-vdW-DF2": 1.66, "RPBE": 1.95, "ωB97M-V on a cluster": 2.08}, "agreement": "The slab's 3 methods with dispersion span 0.23 eV, or 12% of r²SCAN+rVV10's value.", "zero_point_term_to_add_eV": {"r²SCAN+rVV10": -0.06}}, {"quantity": "saddle's energy from the gas", "definition": "The energy of the saddle less that of the reactants apart. It's negative where the saddle lies below the gas's level.", "eV": {"r²SCAN+rVV10": 1.52, "HSE06-D3(BJ)": 1.55, "rev-vdW-DF2": 1.35, "RPBE": 1.89, "ωB97M-V on a cluster": 1.77}, "agreement": "The slab's 3 methods with dispersion agree on the sign, and span 0.20 eV, or 13% of r²SCAN+rVV10's value. RPBE, without dispersion, has the same sign as r²SCAN+rVV10.", "zero_point_term_to_add_eV": {"r²SCAN+rVV10": -0.02}}, {"quantity": "reverse barrier", "definition": "The energy of the saddle less that of the path's end.", "eV": {"r²SCAN+rVV10": 1.76, "HSE06-D3(BJ)": 1.74, "rev-vdW-DF2": 1.57, "RPBE": 1.76, "ωB97M-V on a cluster": 2.0}, "agreement": "The slab's 3 methods with dispersion span 0.19 eV, or 11% of r²SCAN+rVV10's value.", "zero_point_term_to_add_eV": {"r²SCAN+rVV10": -0.06}}, {"quantity": "adsorption energy", "definition": "The energy of the path's start less that of the reactants apart. It's negative where the gas binds, before it reacts. Only places near the reacting sites were searched.", "eV": {"r²SCAN+rVV10": -0.32, "HSE06-D3(BJ)": -0.34, "rev-vdW-DF2": -0.31, "RPBE": -0.06, "ωB97M-V on a cluster": -0.31}, "agreement": "The slab's 3 methods with dispersion agree on the sign, and span 0.03 eV, or 9% of r²SCAN+rVV10's value. RPBE, without dispersion, has the same sign as r²SCAN+rVV10.", "zero_point_term_to_add_eV": {"r²SCAN+rVV10": 0.04}}, {"quantity": "reaction energy", "definition": "The energy of the path's end less that of the reactants apart. It's negative where the step releases energy. The product is the minimum in which this path ends, and may not be the lowest.", "eV": {"r²SCAN+rVV10": -0.24, "HSE06-D3(BJ)": -0.18, "rev-vdW-DF2": -0.22, "RPBE": 0.13, "ωB97M-V on a cluster": -0.23}, "agreement": "The slab's 3 methods with dispersion agree on the sign, and span 0.06 eV, or 25% of r²SCAN+rVV10's value. RPBE, without dispersion, has the opposite sign to r²SCAN+rVV10.", "zero_point_term_to_add_eV": {"r²SCAN+rVV10": 0.04}}], "rate_constants": {"about": "log₁₀ of rates in s⁻¹ over one saddle at one site, by harmonic transition-state theory. Each takes its method's energies, and r²SCAN+rVV10's quantum vibrations of the atoms that the zero-point terms cover, with those under 50 cm⁻¹ raised to that. The spread is that of the methods with dispersion. It isn't the whole error, since tunnelling, other paths, anharmonic motion and the other atoms' entropy are left out. None is given where a barrier is too low for the theory, or from a molecule that the method binds by under 3kT. They haven't been checked against measurements, and aren't rates of growth or etching.", "tables": [{"of": "From the gas over the saddle. It's for a free site and an ideal gas at 1 Torr, and holds while adsorbed molecules mostly desorb again. None is given where they would mostly fill the site.", "rates": [{"celsius": 25, "log10_per_second": {"r²SCAN+rVV10": -22.2, "HSE06-D3(BJ)": -22.8, "rev-vdW-DF2": -19.4, "RPBE": -28.5, "ωB97M-V on a cluster": -26.5}, "spread_in_decades": 7.1}, {"celsius": 250, "log10_per_second": {"r²SCAN+rVV10": -11.2, "HSE06-D3(BJ)": -11.6, "rev-vdW-DF2": -9.6, "RPBE": -14.8, "ωB97M-V on a cluster": -13.7}, "spread_in_decades": 4.1}, {"celsius": 600, "log10_per_second": {"r²SCAN+rVV10": -5.3, "HSE06-D3(BJ)": -5.5, "rev-vdW-DF2": -4.3, "RPBE": -7.4, "ωB97M-V on a cluster": -6.7}, "spread_in_decades": 2.4}]}, {"of": "From the path's start over the saddle. The molecule can desorb instead, so this doesn't rank gases by how readily they react.", "rates": [{"celsius": 25, "log10_per_second": {"r²SCAN+rVV10": -17.8, "HSE06-D3(BJ)": -18.6, "rev-vdW-DF2": -14.7, "RPBE": null, "ωB97M-V on a cluster": -21.8}, "spread_in_decades": 7.1}, {"celsius": 250, "log10_per_second": {"r²SCAN+rVV10": -4.8, "HSE06-D3(BJ)": -5.3, "rev-vdW-DF2": -3.1, "RPBE": null, "ωB97M-V on a cluster": -7.1}, "spread_in_decades": 4.0}, {"celsius": 600, "log10_per_second": {"r²SCAN+rVV10": 2.1, "HSE06-D3(BJ)": 1.8, "rev-vdW-DF2": 3.1, "RPBE": null, "ωB97M-V on a cluster": 0.7}, "spread_in_decades": 2.4}]}, {"of": "Backwards from the path's end over the saddle.", "rates": [{"celsius": 25, "log10_per_second": {"r²SCAN+rVV10": -15.8, "HSE06-D3(BJ)": -15.5, "rev-vdW-DF2": -12.7, "RPBE": -15.9, "ωB97M-V on a cluster": -20.0}, "spread_in_decades": 7.3}, {"celsius": 250, "log10_per_second": {"r²SCAN+rVV10": -3.3, "HSE06-D3(BJ)": -3.1, "rev-vdW-DF2": -1.5, "RPBE": -3.3, "ωB97M-V on a cluster": -5.7}, "spread_in_decades": 4.2}, {"celsius": 600, "log10_per_second": {"r²SCAN+rVV10": 3.4, "HSE06-D3(BJ)": 3.5, "rev-vdW-DF2": 4.4, "RPBE": 3.3, "ωB97M-V on a cluster": 1.9}, "spread_in_decades": 2.5}]}]}, "notes": ["A separate search over sites and conformers found no product of this equation alone that lies more than 0.05 eV below this path's."], "states": {"about": "All of these are r²SCAN+rVV10's, unless a key names another method. An atom's number is its place in the cell, and a bonded neighbour is any atom within about 1.3 times the sum of the covalent radii, which at a saddle can be a mere contact. Energies count from the surface before the step, with any arriving gas far away. An imaginary wavenumber is from DFT's curvature along a direction that the optimiser's model gave, so its size is roughly a lower limit. Stiff vibrations are the harmonic ones above 1300 cm⁻¹, of the atoms around the reacting bonds alone. A slab's gap and edges are those of the whole thin slab at its k-points, surface states and underside included, so they aren't the material's own. Those points omit Γ, so they can overstate even the slab's gap, and serve only to compare states. Where a molecule has no bound empty level, its LUMO is a state of its box. The dipole is the whole cell's, and is positive where its positive end is on top. Bader's charges are left out where their basins were doubtful, and on a slab with covalent bonds between like atoms, where their signs can mislead. Hirshfeld's are on another scale, and are usually several times smaller. ", "in_order": [{"state": "the surface before the step", "is": "a minimum", "lengths_Å": {"Ge49–Ge45": 2.43}, "stiff_vibrations_per_cm": [2070, 2075], "bonded_neighbours_Å": {"Ge45": "Ge49 2.43, Ge28 2.44, Ge39 2.45, Ge37 2.45", "Ge49": "F84 1.78, Ge45 2.43, Ge57 2.44, Ge55 2.44"}, "hirshfeld_charges_e": {"Ge45": -0.01, "Ge49": 0.18}, "gap_eV": {"r²SCAN+rVV10": 2.13, "HSE06-D3(BJ)": 2.48}, "band_edges_from_the_vacuum_eV": {"r²SCAN+rVV10": {"highest_filled": -5.18, "lowest_empty": -3.05}, "HSE06-D3(BJ)": {"highest_filled": -5.36, "lowest_empty": -2.88}}, "dipole_e_Å": -0.17}, {"state": "the arriving gas", "is": "a molecule of HCl", "lengths_Å": {"Cl85–H86": 1.28}, "stiff_vibrations_per_cm": [2979], "bonded_neighbours_Å": {"Cl85": "H86 1.28", "H86": "Cl85 1.28"}, "hirshfeld_charges_e": {"Cl85": -0.11, "H86": 0.11}, "homo_lumo_gap_eV": {"r²SCAN+rVV10": 7.79, "HSE06-D3(BJ)": 8.3}}, {"state": "the path's start", "is": "a minimum", "energy_eV": -0.32, "lengths_Å": {"Ge49–Cl85": 4.9, "Ge45–H86": 4.71, "Cl85–H86": 1.29, "Ge49–Ge45": 2.44}, "stiff_vibrations_per_cm": [2075, 2078, 2751], "bonded_neighbours_Å": {"Ge45": "Ge49 2.44, Ge28 2.45, Ge39 2.45, Ge37 2.45", "Ge49": "F84 1.80, Ge57 2.44, Ge55 2.44, Ge45 2.44", "Cl85": "H86 1.29", "H86": "Cl85 1.29"}, "hirshfeld_charges_e": {"Ge45": -0.01, "Ge49": 0.18, "Cl85": -0.12, "H86": 0.07}, "gap_eV": {"r²SCAN+rVV10": 2.11, "HSE06-D3(BJ)": 2.46}, "dipole_e_Å": -0.38}, {"state": "the saddle", "is": "a saddle", "energy_eV": 1.52, "lengths_Å": {"Ge49–Cl85": 2.6, "Ge45–H86": 2.16, "Cl85–H86": 1.37, "Ge49–Ge45": 3.13}, "angles_deg": {"H86–Cl85–Ge49": 69, "Ge45–Ge49–Cl85": 75, "Cl85–H86–Ge45": 165, "Ge49–Ge45–H86": 52}, "stiff_vibrations_per_cm": [1803, 2066, 2067], "bonded_neighbours_Å": {"Ge45": "Ge39 2.48, Ge28 2.49, Ge37 2.49", "Ge49": "F84 1.78, Ge55 2.43, Ge57 2.43, Cl85 2.60", "Cl85": "H86 1.37, Ge49 2.60", "H86": "Cl85 1.37"}, "hirshfeld_charges_e": {"Ge45": -0.05, "Ge49": 0.25, "Cl85": 0.05, "H86": 0.04}, "gap_eV": {"r²SCAN+rVV10": 1.4, "HSE06-D3(BJ)": 1.77}, "dipole_e_Å": -0.2}, {"state": "the path's end", "is": "a minimum", "energy_eV": -0.24, "lengths_Å": {"Ge49–Cl85": 2.18, "Ge45–H86": 1.54, "Cl85–H86": 2.86, "Ge49–Ge45": 4.01}, "stiff_vibrations_per_cm": [2038, 2068, 2070], "bonded_neighbours_Å": {"Ge45": "H86 1.54, Ge28 2.43, Ge37 2.44, Ge39 2.44", "Ge49": "F84 1.76, Cl85 2.18, Ge57 2.46, Ge55 2.46", "Cl85": "Ge49 2.18", "H86": "Ge45 1.54"}, "hirshfeld_charges_e": {"Ge45": 0.05, "Ge49": 0.28, "Cl85": -0.12, "H86": -0.08}, "gap_eV": {"r²SCAN+rVV10": 2.12, "HSE06-D3(BJ)": 2.48}, "dipole_e_Å": -0.44}]}, "structures": {"about": "Positions in Å of the reacting groups and the atoms that hold them, with the vacuum along +z. The minima and saddles are r²SCAN+rVV10's. The slab is periodic in its plane, so two bonded atoms may be printed a cell apart.", "the path's start": "Ge28 6.00 1.42 11.22; Ge37 3.99 -1.43 13.23; Ge39 8.01 -1.43 13.23; Ge45 6.00 -0.03 13.20; Ge49 6.00 1.47 15.12; Ge55 3.97 2.81 15.23; Ge57 8.03 2.81 15.23; F84 6.00 0.38 16.55; Cl85 5.99 -1.86 18.71; H86 6.00 -0.91 17.82", "the saddle": "Ge28 6.00 1.38 11.32; Ge37 4.07 -1.39 13.25; Ge39 7.92 -1.39 13.25; Ge45 6.00 0.17 13.49; Ge49 6.00 2.24 15.83; Ge55 3.77 3.00 15.24; Ge57 8.23 3.00 15.24; F84 6.00 2.80 17.53; Cl85 5.99 -0.10 16.97; H86 5.99 -0.21 15.61", "the path's end": "Ge28 6.00 1.41 11.20; Ge37 3.99 -1.44 13.24; Ge39 8.00 -1.44 13.24; Ge45 6.00 -0.05 13.14; Ge49 6.00 2.39 16.33; Ge55 3.84 3.01 15.34; Ge57 8.16 3.01 15.34; F84 6.00 3.37 17.79; Cl85 6.00 0.38 17.16; H86 6.00 0.91 14.35"}, "run_times": ["search for the step's paths with the learned potential PET-MAD and D3(BJ) (86 atoms): 2,113 s on 16 vCPUs (AMD EPYC).", "starts for a second search with the learned potential PET-MAD and D3(BJ) (86 atoms): 274 s on 8 vCPUs (AMD EPYC).", "searches for saddles and their ends with a learned potential, and not DFT (86 atoms): 42 s on one shared H100.", "single points on a second search's paths with the learned potential PET-MAD and D3(BJ) (86 atoms): 24 s on 4 vCPUs (AMD EPYC).", "search for the lowest product with the learned potential PET-MAD and D3(BJ) (86 atoms): 226 s on 16 vCPUs (AMD EPYC).", "first guesses at the step's saddles with the learned potential PET-MAD and D3(BJ) (86 atoms): 236 s on 16 vCPUs (Intel Xeon).", "relaxations with a learned potential, and not DFT (86 atoms): 54 s on one shared H100.", "checks of the proposed structures with the learned potential PET-MAD and D3(BJ) (86 atoms): 18 s on 8 vCPUs (AMD EPYC).", "single points of a molecule or a capped cluster in HSE06-D3(BJ), ωB97M-V, r²SCAN+rVV10, in a triple-zeta basis, in PySCF, 4 runs (23 to 25 atoms): 222 to 287 s each on 16 vCPUs (AMD EPYC, Intel Xeon).", "single points of a molecule or a capped cluster in HSE06-D3(BJ), ωB97M-V, r²SCAN+rVV10, in a triple-zeta basis, in PySCF (2 atoms): 6 s on 8 vCPUs (AMD EPYC)."]}